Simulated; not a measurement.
{"formula": "TbRhZn", "space_group": "Pnma", "property": "plasma frequency and Fermi velocity", "method": {"name": "r²SCAN", "program": "Our DFT code and BoltzTraP2 26.3.1", "known_error": "In our tests on 28 metals, its plasma frequencies missed the measured ones by 13% in the median and were mostly too high, most of all in the magnets Fe and FeSn, at 1.7 and 2.6 times the measured."}, "notes": ["BoltzTraP2 interpolated the bands from 1078 irreducible k-points. The sums over the Fermi surface are at 300 K, without spin–orbit coupling. The plasma frequency is Drude's, unscreened. All electrons are taken to have one mean free path λ, which isn't calculated. Correlations that make electrons heavier are left out.", "The remaining notes are on the crystal's structure and ground state.", "Tb is calculated as trivalent, with its 4f electrons held in the core, so their moment and levels are left out. Its PAW file is pslibrary's, regenerated with an added f projector that was set by agreement with VASP."], "values": {"plasma_frequency_eV": 3.94, "rms_fermi_velocity_1e5_m_per_s": 4.96, "resistivity_times_mean_free_path_1e-16_ohm_m2": 16.9, "lowest_plasma_frequency_eV": 2.98, "highest_plasma_frequency_eV": 4.57, "resistivity_times_mean_free_path_along_best_axis_1e-16_ohm_m2": 12.1, "resistivity_times_mean_free_path_along_worst_axis_1e-16_ohm_m2": 28.4}, "structure": {"cell": {"a": 6.931, "b": 4.003, "c": 8.06}, "sites": [["Tb", "4c", 0.0392, 0.25, 0.1851], ["Rh", "4c", 0.2561, 0.25, 0.8779], ["Zn", "4c", 0.1356, 0.25, 0.5636]], "relaxed_in": "r²SCAN", "starting_structure": "a calculated one from the Materials Project"}, "ground_state": {"method": "r²SCAN", "program": "our DFT code", "energy_above_hull_meV_per_atom": 0, "magnetic_order_without_4f_moments": "none"}, "notes_on_the_results": {"notes": ["The plasma frequency is 4.57 eV along b, 4.10 along a and 2.98 along c, with a root mean square of 3.94. On their own k-mesh, these sums have 0.45 states per eV and atom at the Fermi level.", "The resistivity times λ is 12.1 × 10⁻¹⁶ Ω m² along b, 16.9 along a and 28.4 along c, with a harmonic mean of 16.9."]}, "run_times": {"this_property": ["Our DFT code, r²SCAN single point with band energies, 7 runs (12 atoms, 192 k-points): from 9 s (bands at 69 k-points) to 42 s (bands at 1,078 k-points) on 16 vCPUs (AMD EPYC), summing to 2.6 min.", "BoltzTraP2, band interpolation and Boltzmann transport, 4 runs (12 atoms, 6 bands): from 3 s (69 irreducible k-points) to 6 s (1,078 irreducible k-points) on 4 vCPUs (AMD EPYC), summing to 16 s.", "Together these used 43 vCPU-minutes."]}}